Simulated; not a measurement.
{"formula": "GeAsTe", "space_group": "Pnna", "property": "band gap under pressure", "method": {"name": "r²SCAN+rVV10, from cells of slightly less and more volume with the shape and atoms relaxed, at 0 K", "program": "dft", "known_error": "In our tests of r²SCAN on nine mostly stiff crystals without moments, the gap's dE/d ln V was on average 1.0 eV from the measured one and its dE/dP 7 meV per GPa, though a soft crystal's error per GPa can be many times that."}, "notes": ["Its molecules, chains or layers are only weakly bound to one another, so the modulus, and any slope per GPa, is rough.", "The slopes leave out spin–orbit coupling, which can change them.", "The remaining notes are on the crystal's structure and ground state.", "Without spin–orbit coupling, a narrow gap in r²SCAN+rVV10 of a compound of Sb, Te, Hg or Tl can be too wide as well as too narrow."], "structure": {"cell": {"a": 5.294, "b": 10.399, "c": 12.845}, "sites": [["Ge", "4c", 0.25, 0, 0.2286], ["Ge", "4d", 0.7267, 0.25, 0.25], ["As", "8e", 0.0739, 0.5784, 0.853], ["Te", "8e", 0.0664, 0.668, 0.3974]], "relaxed_in": "r²SCAN+rVV10", "starting_structure": "a guess, made by putting other elements into another crystal's structure, and relaxing or resizing it with learned potentials"}, "values": {"gap_slope_with_pressure_meV_per_GPa": -281, "gap_slope_with_log_volume_eV": 4.55, "least_direct_gap_slope_with_log_volume_eV": 6.02, "hydrostatic_bulk_modulus_GPa": 16.2}, "ground_state": {"method": "r²SCAN+rVV10", "program": "dft", "energy_above_hull_meV_per_atom": 13, "band_gap_eV": 1.2, "band_gap_with_spin_orbit_eV": 1.14, "magnetic_order": "none"}, "notes_on_the_results": {"notes": ["With 2% less and more volume (steps of 0.02 in ln V), and the shape and atoms relaxed, the pressure changes by +0.35 and −0.30 GPa, which is a bulk modulus of 16.2 GPa. Each 1% of volume changes a by −0.05%, b by 0.23% and c by 0.82%.", "The r²SCAN+rVV10 gap changes by −92 meV when squeezed and by +90 meV when stretched, so dE/d ln V is 4.55 eV and dE/dP is −281.3 meV per GPa.", "The least direct gap changes by −122 meV when squeezed and by +118 meV when stretched, so its dE/d ln V is 6.02 eV and its dE/dP is −372.2 meV per GPa."]}, "run_times": {"this_property": ["r²SCAN+rVV10 relaxation in a fixed cell, 6 runs (24 atoms, 60 k-points): from 25 s (3 steps) to 46 s (5 steps) on 16 vCPUs (AMD EPYC), summing to 3.4 min.", "r²SCAN+rVV10 single point with band energies, 3 runs (24 atoms, 16 k-points): from 21 s to 27 s (both of those: bands at 33 k-points) on 16 vCPUs (AMD EPYC), summing to 70 s.", "Together these used 73 vCPU-minutes."]}}